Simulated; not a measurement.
{"formula": "ScZrPd2", "space_group": "P4/mmm", "property": "plasma frequency and Fermi velocity", "method": {"name": "r²SCAN", "program": "The DFT code and BoltzTraP2 26.3.1", "known_error": "In our tests on 28 metals, its plasma frequencies missed the measured ones by 13% in the median and were mostly too high, most of all in the magnets Fe and FeSn, at 1.7 and 2.6 times the measured."}, "notes": ["BoltzTraP2 interpolated the bands from 360 irreducible k-points. The sums over the Fermi surface are at 300 K, without spin–orbit coupling. The plasma frequency is Drude's, unscreened. All electrons are taken to have one mean free path λ, which isn't calculated. Correlations that make electrons heavier are left out.", "These are the figures of the magnetic order that is given, and can change much with that order."], "caution": "The crystal's structure or ground state is in some doubt; see the notes after the results.", "structure": {"cell": {"a": 3.238, "c": 6.939}, "sites": [["Sc", "1a", 0, 0, 0], ["Zr", "1b", 0, 0, 0.5], ["Pd", "2h", 0.5, 0.5, 0.2363]], "relaxed_in": "r²SCAN", "starting_structure": "a calculated one from the Alexandria database"}, "values": {"plasma_frequency_eV": 5.39, "rms_fermi_velocity_1e5_m_per_s": 4.99, "resistivity_times_mean_free_path_1e-16_ohm_m2": 9.09, "lowest_plasma_frequency_eV": 5.32, "highest_plasma_frequency_eV": 5.43, "resistivity_times_mean_free_path_along_best_axis_1e-16_ohm_m2": 8.72, "resistivity_times_mean_free_path_along_worst_axis_1e-16_ohm_m2": 9.94}, "ground_state": {"method": "r²SCAN", "program": "dft", "energy_above_hull_meV_per_atom": 57, "magnetic_order": "antiferromagnetic", "kind_of_order_is_decided_in_this_method": false}, "notes_on_the_results": {"notes": ["The plasma frequency is 5.43 eV in the ab plane and 5.32 along c, with a root mean square of 5.39. On their own k-mesh, these sums have 0.81 states per eV and atom at the Fermi level.", "The resistivity times λ is 8.72 × 10⁻¹⁶ Ω m² in the ab plane and 9.94 along c, with a harmonic mean of 9.09.", "The remaining notes are on the crystal's structure and ground state.", "The magnetic order is undecided, since the lowest states are too close to rank with confidence. DFT often gives a metal weak moments that the real one lacks, so this one's may not be real."]}, "run_times": {"this_property": ["r²SCAN single point with band energies, 5 runs (8 atoms, 1,452 k-points, spin-polarised): from 11 s (bands at 63 k-points) to 38 s (bands at 320 k-points) on 16 vCPUs, summing to 1.7 min.", "BoltzTraP2, band interpolation and Boltzmann transport, 3 runs (8 atoms, 16 bands): from 11 s (63 irreducible k-points) to 14 s (360 irreducible k-points) on 4 vCPUs (Intel Xeon), summing to 37 s.", "Together these used 30 vCPU-minutes."]}}